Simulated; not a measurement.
{"formula": "YbTe", "space_group": "Fm-3m", "property": "a lanthanide's 4f levels, the gap with them, and whether a valence holds", "method": {"name": "r²SCAN+U on the 4f shell, starting from the crystal as relaxed in r²SCAN+rVV10", "program": "our DFT code", "settings": {"U": 5, "valence": 2}, "run_in": "r²SCAN+U, with Yb²⁺ and U = 5 eV", "in_general": "The crystal is recalculated, unmoved, with U on the 4f electrons, their spins usually parallel, without spin–orbit coupling or multiplets. Gaps are mostly too narrow: at U = 5 eV, EuO gets 0.3 eV in its measured cell, against 0.9 measured (Steeneken, arXiv:1203.6771), and less if relaxed without U. Trivalent ions' 4f levels lie 1.5 to 2.5 eV too low against anions' states, which widens Ce³⁺'s gaps. Our DFT code or VASP gives the states and their weights on the 4f shell, and our own scripts steer the shell to its valence and read the levels from those weights.", "caveats": ["The U of 5 eV was chosen here among published values, partly by the measured gaps of the lanthanides' sesquioxides, which may have included this crystal.", "With a divalent lanthanide this gap also depends on the program, since VASP's gaps at the same U were 0.3 to 0.7 eV narrower in tests."]}, "structure": {"cell": {"a": 6.226}, "sites": [["Yb", "4a", 0, 0, 0], ["Te", "4b", 0.5, 0.5, 0.5]], "relaxed_in": "r²SCAN+rVV10", "starting_structure": "a measured one from the Crystallography Open Database"}, "values": {"band_gap_with_the_4f_electrons_by_r²SCAN+U_in_eV": 0.82, "position_of_the_highest_filled_4f_level_by_r²SCAN+U_in_eV": -0.6, "position_of_the_lowest_empty_4f_level_by_r²SCAN+U_in_eV": null, "whether_the_4f_shell_keeps_its_valence_in_r²SCAN+U": true}, "notes_on_the_results": {"notes": ["4f levels: our DFT code calculated the crystal again in r²SCAN+U, with U − J = 5 eV on Yb's 4f electrons, which are in the valence, without spin–orbit coupling and without moving an atom. It started Yb as Yb²⁺, 4f¹⁴.", "The shell keeps that count.", "The highest filled 4f level is centred 0.6 eV below the top of the filled states that are less than half 4f. The top of the valence band mixes 4f with other states, so the level from which these heights are measured can jump by over 1 eV between like crystals, whose heights shouldn't be compared.", "Band gap with the 4f electrons: 0.82 eV, from states that are 46% 4f to states that are 0% 4f."]}, "run_times": {"this_calculation": ["Our DFT code, r²SCAN+U ground state and band edges (2 atoms, 6×6×6 k-mesh): 3 s on 16 vCPUs (Intel Xeon)."]}}